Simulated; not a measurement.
{"formula": "Cs2VBr4", "space_group": "I4/mmm", "property": "refractive index and optical absorption", "method": {"name": "r²SCAN+U+rVV10 by independent particles, moved to HSE06's gap, without excitons, local fields, phonons or spin–orbit coupling", "program": "dft", "known_error": "We have no test on magnets, and in our tests on 54 other crystals with direct gaps over 1.2 eV, it missed the refractive index measured below the gap by 3% on average."}, "notes": ["In a magnet one shift for all transitions is crude, and those within an ion's own shell, which colour many such crystals, are missing.", "The onsets share the error of HSE06's gap. In our tests on 44 magnetic insulators of 3d metals, HSE06 missed the measured gap, mostly an edge of absorption, by 0.7 eV on average, and was usually too wide.", "The remaining notes are on the crystal's structure and ground state.", "In our tests on five chlorides and bromides, the gap in r²SCAN with a U was up to 1.5 eV too narrow.", "r²SCAN+U+rVV10 can choose the wrong magnetic order, or give one to a crystal that really has none."], "values": {"refractive_index_at_long_wavelengths": 1.76, "electronic_permittivity": 3.11, "refractive_index_at_589_nm": 1.79, "refractive_index_at_589_nm_by_polarisation": {"across c": 1.79, "along c": 1.8}, "birefringence_at_long_wavelengths": 0.004, "birefringence_at_589_nm": 0.003, "abbe_number": 35, "onset_of_direct_absorption_at_1_per_μm_eV": 5.26, "onset_above_band_gap_eV": 1.47, "onset_of_direct_absorption_at_10_per_μm_eV": 5.42, "direct_absorption_at_589_nm_per_μm": 0, "efficiency_of_an_ideal_solar_cell_0.5_μm_thick_by_direct_absorption_percent": 0.0}, "structure": {"cell": {"a": 5.315, "c": 17.538}, "sites": [["Cs", "4e", 0, 0, 0.3567], ["V", "2a", 0, 0, 0], ["Br", "4c", 0, 0.5, 0], ["Br", "4e", 0, 0, 0.1522]], "relaxed_in": "r²SCAN+U+rVV10 (U = 1 eV on V)", "starting_structure": "a calculated one from the Alexandria database"}, "ground_state": {"method": "r²SCAN+U+rVV10", "program": "dft", "energy_above_hull_meV_per_atom": 38, "magnetic_order": "antiferromagnetic"}, "notes_on_the_results": {"notes": ["Every transition is moved up by 1.00 eV, which makes the least direct gap 3.79 eV, as in HSE06. That is also its band gap.", "The transition across r²SCAN+U+rVV10's least direct gap is forbidden or nearly so: its Kane energy 2|p|²/m is under 0.01 eV. The first transition at that point whose mean Kane energy is 1 eV or more lies 3.04 eV higher.", "Direct absorption that is under 1 per μm, but can still matter in a thick piece, begins at the least direct gap of 3.79 eV.", "The polarisations' onsets lie close together: their spread, from where one reaches 1 per μm to where all do, is 0.05 eV.", "Up to 11 eV, the mean ε₂, smoothed by 0.1 eV, has peaks of 1.6 at 5.6 eV, 4.4 at 7.6 eV and 4.0 at 9.4 eV."]}, "run_times": {"this_property": ["HSE06 single point with band energies (14 atoms, 3×3×3 k-mesh, bands at 5 k-points, spin-polarised): 51 s on 16 vCPUs (Intel Xeon).", "r²SCAN+U+rVV10 single point with independent-particle optics (14 atoms, 128 k-points, 64-point k-mesh for the optics, 154 bands, k·p interpolation between the k-points, spin-polarised): 1.8 min on 16 vCPUs (Intel Xeon).", "r²SCAN+U+rVV10 single point with independent-particle optics (14 atoms, 128 k-points, 1 k-point for the optics, 44 empty bands, spin-polarised): 49 s on 16 vCPUs (Intel Xeon).", "Together these used 56 vCPU-minutes."]}}